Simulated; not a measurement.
{"formula": "InAlSb2", "space_group": "P-4m2", "property": "point defect", "of": {"defect": "Al vacancy"}, "method": {"name": "r²SCAN+rVV10 supercell at one k-point, searched from several starting structures in PBEsol, corrected for its size, and set against HSE06's band edges", "program": "VASP 6.6.1, with our DFT code for the band edges and the permittivity, and pydefect 0.10.1 for the correction", "known_error": "This sort of defect wasn't checked systematically, but donors' levels deeper than 0.1 eV were 0.4 eV from measured ones on average, and anion vacancies' 0.6 eV; formation energies were 0.5 eV off for Schottky and Frenkel pairs, nearly all in halides, and a like calculation of neutral oxygen vacancies was 0.8 eV off."}, "notes": ["Charges from +3 to −3 were calculated, in a supercell of 48 atoms whose images lie 11.8 Å apart. There, at one mean-value k-point, away from Γ, VASP relaxed 39 defect structures with PBEsol, and then, with r²SCAN+rVV10, the best at each charge that the defect held. A relaxation stops, often at its first step in the second functional, once it is predicted to gain under 4 meV more in the first or 8 meV in the second, and that gain is counted. One that runs out of steps may have up to 50 meV left. The size correction (after Kumagai and Oba) uses a static permittivity of 13.5 to 13.8 by axis.", "At a charge of −1 or above, the vacancy's holes can bond the anions around it in many ways. So further starting structures brought those anions together, or moved one towards the empty site. The most promising new structures, if any, were also relaxed in r²SCAN+rVV10, and count where it finds them clearly lower. A still lower one isn't ruled out.", "The remaining notes are on the crystal's structure and ground state.", "Without spin–orbit coupling, a narrow gap in r²SCAN+rVV10 of a compound of Sb, Te, Hg or Tl can be too wide as well as too narrow.", "With spin–orbit coupling a gap in r²SCAN+rVV10 is usually too narrow, so it needn't be nearer the real one than the gap without."], "caution": "Some of these results are doubtful; see the notes after them.", "structure": {"cell": {"a": 4.476, "c": 6.34}, "sites": [["In", "1a", 0, 0, 0], ["Al", "1c", 0.5, 0.5, 0.5], ["Sb", "2g", 0, 0.5, 0.2669]], "relaxed_in": "r²SCAN+rVV10", "starting_structure": "a calculated one from the Materials Project"}, "values": {"host_band_gap_eV": 1.26, "stable_charges": [1, -2, -3], "further_charges_may_be_stable": true, "transition_levels": [{"charges": "+1/-2", "above_valence_band_eV": 0.43, "below_conduction_band_eV": 0.83}, {"charges": "-2/-3", "above_valence_band_eV": 0.54, "below_conduction_band_eV": 0.72}], "formation_energy_with_fermi_level_at_valence_band_top_eV": {"+3": 2.34, "+2": 2.52, "+1": 1.92, "0": 2.44, "-1": 2.81, "-2": 3.22, "-3": 3.76}, "formation_energy_with_fermi_level_in_mid_gap_eV": 1.87, "growth_for_these_energies": {"favours_the_defect": "most", "chemical_potentials_from_elements_at_0_K_eV": {"Al": -0.47}, "in_equilibrium_with": ["the phases into which the crystal would decompose, in its place", "elemental Sb", "solid AlSb from the Materials Project"]}, "opposite_growth": {"chemical_potentials_from_elements_at_0_K_eV": {"Al": -0.07}, "in_equilibrium_with": ["the phases into which the crystal would decompose, in its place", "elemental In", "solid AlSb from the Materials Project", "solid InSb from the Materials Project"], "adds_to_formation_energy_eV": 0.4}, "unpaired_electrons": {"+1": 0, "-2": 1, "-3": 0}}, "ground_state": {"method": "r²SCAN+rVV10", "program": "our DFT code", "energy_above_hull_meV_per_atom": 8, "magnetic_order": "none"}, "notes_on_the_results": {"notes": ["Aligned by the mean electrostatic potential, HSE06's valence-band top lies 0.16 eV below r²SCAN+rVV10's, and its conduction-band bottom 0.10 eV above r²SCAN+rVV10's, whose gap is 0.99 eV with the supercell's settings. These values leave out spin–orbit coupling, which narrows the ground state's gap by 0.22 eV. Unless it is said below, a deep level stays put while those edges move, so its depth changes by that edge's shift.", "The level (+1/−2) takes more than one electron at once, but there the charge 0 lies 0.08 eV higher and −1 lies 0.02 eV higher, so near that a negative U isn't shown. At a charge of −2 the hole has a wide orbital made of the band's own states, so that hole's energy is counted from the valence-band top, and moves with it from r²SCAN to HSE06.", "At a charge of −3, its 4 nearest Sb (at first 2.68 Å away) move about 0.25 Å inwards. At a charge of −2, with one unpaired electron and 44% of the atoms' spin on two Sb, its 4 nearest Sb (at first 2.68 Å away) move about 0.25 Å inwards. At a charge of +1, one Sb atom nearby moves 2.5 Å, into the empty site, and then has 3 Sb at 2.87 Å.", "At a charge of +3 it or the atoms near it can rearrange, but the best such structure that was found misses being stable by 0.42 eV where it comes nearest: one Sb atom nearby moves 2.3 Å, into the empty site, and then has 3 Sb at 2.84 to 2.88 Å.", "These energies put the crystal 6 meV per atom above its competing phases of other formulas, which is within the functional's error, so it is taken as level with them, which narrows the chemical potentials' range or fixes them.", "The following capture's numbers are only for information, and aren't settled, since a carrier has a wide orbital, which so small a cell confines. At a charge of −2 the defect can capture an electron from the conduction-band bottom, which frees 0.72 eV. The atoms then move, by 2.0 amu^½ Å in mass-weighted distance, and give 0.14 eV to phonons, so the emission peaks at 0.58 eV. Of that relaxation, 0.04 eV is the correction for the cell's size, mostly for the ions' polarisation beyond it. The motion and its forces are only those within the cell. By the forces that set off that motion, the phonons' mean energy is 23 meV, and so the Huang–Rhys factor is 6.2. That makes the band 0.13 eV wide at half its height in the cold, and 0.21 eV at 300 K. The two states' parabolas cross 0.60 eV up, which is the classical barrier to capture without light. Any error in HSE06's gap passes into these energies.", "With the Fermi level less than 0.01 eV below the conduction-band bottom its energy is below zero, so it would form until it had pushed the Fermi level back.", "At a charge of +2, where it isn't stable, the last carriers may be the band's own, which only so small a cell holds near the defect. At a charge of +1 it has in effect become Sb on Al's site beside a vacancy of Sb. No barrier to that change was calculated, so a plain vacancy may persist, with other levels. Only the nearest neighbours are listed, so longer bonds may be left out.", "The remaining notes are on the crystal's structure and ground state.", "The crystal lies 8 meV per atom above another structure of this formula, one from Alexandria in space group I-42d."]}, "run_times": {"this_property": ["Our DFT code, r²SCAN single point, 2 runs (4 atoms): 3 s (294 k-points) and 6 s (72 k-points) on 4 vCPUs.", "Our DFT code, r²SCAN single point with band energies, 3 runs (4 atoms): from 4 s (245 k-points, bands at 4 k-points) to 13 s (72 k-points, bands at 66 k-points) on 4 vCPUs (Intel Xeon), summing to 27 s.", "Our DFT code, HSE06 single point with band energies (4 atoms, 108 k-points, bands at 2 k-points): 17 s on 16 vCPUs (AMD EPYC).", "Our DFT code, r²SCAN DFPT Γ-point phonons, permittivity and Born charges with their ground state (4 atoms, 245 k-points, further k-points of its own for the field's response): 78 s on 4 vCPUs (Intel Xeon Platinum 8488C).", "pydefect, finite-size charge corrections, 49 runs: 2 to 3 s each on 4 vCPUs, summing to 1.8 min.", "Its runs, timed or not, include those on the perfect crystal, and any on an element, but not those behind its hull of competing phases."]}}